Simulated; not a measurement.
{"formula": "C18H14N4OS", "space_group": "P2_1", "property": "orbital make-up of the electronic states", "method": {"name": "r²SCAN+rVV10, with Löwdin's projections of the states", "program": "our DFT code", "known_error": "In our tests on 61 crystals, our DFT code and VASP agreed within 0.05 eV on a centre and 1 point on a share nine times in ten, but another choice of orbitals often changes a share by 10 to 60% of itself, and typically moves a centre by 0.1 eV, or by 0.3 for an early metal's d and 0.7 for a metal's p."}, "notes": ["Our DFT code projects the states on free atoms' orbitals, made orthogonal by Löwdin's method, and our own script averages over energy, so counts and shares are approximate.", "A shell's centre is the mean energy of the middle 80% of its filled states, over all its element's atoms, and its marks are the means around their 10% and 90% points. Its count includes its share of the bonds, so a formally empty shell has one too.", "Energies are from the valence-band top, and states are counted down to −12 eV. A shell may have gaps between its marks, so its centre is a mean and needn't be a level. Weight in a distant band can pull a mark far out, and the centre too.", "The shares of the highest filled and the lowest empty state are means over any states that are degenerate with them. Those within 0.3 eV can differ, since a flatter band nearby can outweigh that state.", "The rest of the states lies in shells that aren't named, such as most elements' outer s, or in no orbital, as between the atoms."], "caution": "Some of these results are doubtful; see the notes after them.", "structure": {"cell": {"a": 4.44, "b": 18.632, "c": 9.259, "beta": 102.88}, "sites": [["C", "2a", 0.0028, 0, 0.3237], ["C", "2a", 0.0087, 0.5694, 0.2783], ["C", "2a", 0.0327, 0.6673, 0.0539], ["C", "2a", 0.0451, 0.9487, 0.2191], ["C", "2a", 0.1507, 0.4471, 0.9189], ["C", "2a", 0.1756, 0.1095, 0.9738], ["C", "2a", 0.1891, 0.0592, 0.8615], ["C", "2a", 0.2114, 0.6265, 0.3058], ["C", "2a", 0.2238, 0.6755, 0.192], ["C", "2a", 0.2293, 0.5498, 0.7126], ["C", "2a", 0.2096, 0.2698, 0.5064], ["C", "2a", 0.2573, 0.3399, 0.5367], ["C", "2a", 0.2801, 0.2356, 0.3767], ["C", "2a", 0.3773, 0.8354, 0.9416], ["C", "2a", 0.3874, 0.9961, 0.8963], ["C", "2a", 0.3964, 0.4962, 0.96], ["C", "2a", 0.4255, 0.5496, 0.8547], ["C", "2a", 0.4361, 0.3439, 0.2833], ["H", "2a", 0.0021, 0.5303, 0.3637], ["H", "2a", 0.04, 0.7037, 0.9635], ["H", "2a", 0.1585, 0.0017, 0.4319], ["H", "2a", 0.1169, 0.2355, 0.5807], ["H", "2a", 0.113, 0.4082, 0.9993], ["H", "2a", 0.1508, 0.8116, 0.8965], ["H", "2a", 0.2348, 0.9108, 0.2467], ["H", "2a", 0.2056, 0.3643, 0.6349], ["H", "2a", 0.2578, 0.5916, 0.6357], ["H", "2a", 0.367, 0.6327, 0.4134], ["H", "2a", 0.3877, 0.7196, 0.2127], ["H", "2a", 0.3248, 0.1349, 0.1972], ["H", "2a", 0.3676, 0.8701, 0.0345], ["H", "2a", 0.4555, 0.2927, 0.0229], ["O", "2a", 0.2485, 0.1694, 0.3604], ["N", "2a", 0.3398, 0.946, 0.7929], ["N", "2a", 0.3591, 0.1021, 0.1117], ["N", "2a", 0.3814, 0.2749, 0.2728], ["N", "2a", 0.4721, 0.8784, 0.8272], ["S", "2a", 0.4008, 0.4014, 0.4297]], "relaxed_in": "r²SCAN+rVV10", "starting_structure": "a measured one from the Crystallography Open Database"}, "values": {"filled_shells": {"C 2p": {"electrons_per_atom": 2.7, "centre_eV": -5.66, "lower_mark_eV": -9.9, "upper_mark_eV": -1.8}, "H 1s": {"electrons_per_atom": 0.7, "centre_eV": -6.55, "lower_mark_eV": -10.2, "upper_mark_eV": -3.9}, "O 2p": {"electrons_per_atom": 4.6, "centre_eV": -3.6, "lower_mark_eV": -7.2, "upper_mark_eV": -1.5}, "N 2p": {"electrons_per_atom": 3.3, "centre_eV": -5.08, "lower_mark_eV": -9.9, "upper_mark_eV": -0.8}, "S 3p": {"electrons_per_atom": 3.8, "centre_eV": -4.33, "lower_mark_eV": -8.6, "upper_mark_eV": -1.5}}, "shares_within_0.3_eV_of_the_valence_band_top_percent": {"N 2p": 48, "C 2p": 44, "S 3p": 2, "O 2p": 1, "H 1s": 1, "the rest": 3}, "shares_within_0.3_eV_of_the_conduction_band_bottom_percent": {"C 2p": 73, "N 2p": 18, "S 3p": 2, "O 2p": 1, "H 1s": 1, "the rest": 6}, "shares_of_the_highest_filled_state_percent": {"C 2p": 48, "N 2p": 46, "O 2p": 1, "S 3p": 1, "H 1s": 1, "the rest": 3}, "shares_of_the_lowest_empty_state_percent": {"C 2p": 73, "N 2p": 15, "S 3p": 3, "O 2p": 2, "H 1s": 1, "the rest": 6}}, "ground_state": {"method": "r²SCAN+rVV10", "program": "our DFT code", "energy_above_hull_meV_per_atom": 243, "magnetic_order": "none"}, "notes_on_the_results": {"notes": ["What a shell has below the lowest energy that is counted, as in the 2s bands of N, O and F, is left out, so its count can be short. That limit may run through a band here, so the marks and centres of H 1s may depend on it.", "The remaining notes are on the crystal's structure and ground state.", "In our tests on crystals of molecules, so narrow a gap in r²SCAN+rVV10 was typically 25 to 40% narrower than HSE06's, which may itself be too narrow."]}, "run_times": {"this_property": ["Our DFT code, r²SCAN+rVV10 single point with density of states (76 atoms, 54 k-points, 234-point k-mesh for the density of states): 7.0 min on 16 vCPUs (Intel Xeon)."]}}